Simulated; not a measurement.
{"formula": "Cu7Zn4Ga", "space_group": "P-1", "property": "plasma frequency and Fermi velocity", "method": {"name": "r²SCAN", "program": "The DFT code and BoltzTraP2 26.3.1", "known_error": "In our tests on 28 metals, its plasma frequencies missed the measured ones by 13% in the median and were mostly too high, most of all in the magnets Fe and FeSn, at 1.7 and 2.6 times the measured."}, "notes": ["BoltzTraP2 interpolated the bands from 5356 irreducible k-points. The sums over the Fermi surface are at 300 K, without spin–orbit coupling. The plasma frequency is Drude's, unscreened. All electrons are taken to have one mean free path λ, which isn't calculated. Correlations that make electrons heavier are left out."], "values": {"plasma_frequency_eV": 7.55, "rms_fermi_velocity_1e5_m_per_s": 10.1, "resistivity_times_mean_free_path_1e-16_ohm_m2": 9.23, "lowest_plasma_frequency_eV": 6.95, "highest_plasma_frequency_eV": 8.16, "resistivity_times_mean_free_path_along_best_axis_1e-16_ohm_m2": 8.26, "resistivity_times_mean_free_path_along_worst_axis_1e-16_ohm_m2": 10.6}, "structure": {"cell": {"a": 4.525, "b": 5.154, "c": 6.526, "alpha": 91.04, "beta": 102.89, "gamma": 90.05}, "sites": [["Cu", "1a", 0, 0, 0], ["Cu", "2i", 0.2153, 0.5005, 0.6651], ["Cu", "2i", 0.2779, 0.7535, 0.3303], ["Cu", "2i", 0.5006, 0.7484, 0.0007], ["Zn", "2i", 0.2222, 1.0027, 0.674], ["Zn", "2i", 0.2912, 0.2562, 0.3382], ["Ga", "1c", 0, 0.5, 0]], "relaxed_in": "r²SCAN", "starting_structure": "a calculated one from the Alexandria database"}, "ground_state": {"method": "r²SCAN", "program": "dft", "energy_above_hull_meV_per_atom": 18, "magnetic_order": "none"}, "notes_on_the_results": {"notes": ["The plasma frequency is 8.16 eV at 10° from [10−1], 7.50 at 17° from the normal to the ac plane and 6.95 at 22° from [101], with a root mean square of 7.55. On their own k-mesh, these sums have 0.26 states per eV and atom at the Fermi level.", "The resistivity times λ is 8.26 × 10⁻¹⁶ Ω m² at 15° from [10−1], 9.15 at 13° from the normal to the ac plane and 10.6 at 14° from [101], with a harmonic mean of 9.23."]}, "run_times": {"this_property": ["r²SCAN single point with band energies, 14 runs (12 atoms, 320 k-points): from 18 s (bands at 244 k-points) to 35 s (bands at 893 k-points) on 16 vCPUs (AMD EPYC), summing to 6.6 min.", "BoltzTraP2, band interpolation and Boltzmann transport, 3 runs (12 atoms, 8 bands): from 11 s (706 irreducible k-points) to 26 s (1,924 irreducible k-points) on 4 vCPUs (Intel Xeon), summing to 50 s.", "BoltzTraP2, band interpolation and Boltzmann transport (12 atoms, 8 bands, 5,356 irreducible k-points): 63 s on 32 vCPUs (AMD EPYC).", "Together these used 2.4 vCPU-hours."]}}